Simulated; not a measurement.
{"formula": "NaSnS2", "space_group": "R-3m", "property": "Bader charges", "method": {"name": "r²SCAN, with Bader's analysis of the density", "program": "our DFT code", "known_error": "In our tests on over 100 crystals, our DFT code's and VASP's mean charges of an element differed by 0.01 e in the median, and by about 0.3 e at most, in perchlorates, where our DFT code's match a calculation with all the electrons."}, "notes": ["A Bader charge is not an oxidation state: in a salt it's usually smaller, and in an alloy it also counts how the atoms share the space.", "Our own script averages the atoms' charges, and gives any maximum of the density on a bond between two like atoms of a non-metal or metalloid to those atoms.", "Electrons between the atoms, as in an electride, count as an atom's unless the density has a maximum there.", "The values leave out spin–orbit coupling."], "structure": {"cell": {"a": 3.872, "c": 20.317}, "sites": [["Na", "3a", 0, 0, 0], ["Sn", "3b", 0, 0, 0.5], ["S", "6c", 0, 0, 0.2435]], "relaxed_in": "r²SCAN", "starting_structure": "a calculated one from the Materials Project"}, "values": {"mean_charges_e": {"Na": 0.85, "Sn": 1.35, "S": -1.1}, "mean_basin_volumes_Å3": {"Na": 9.3, "Sn": 17.9, "S": 30.4}}, "ground_state": {"method": "r²SCAN", "program": "our DFT code", "energy_above_hull_meV_per_atom": 90, "magnetic_order": "none"}, "run_times": {"this_property": ["Our DFT code, r²SCAN single point with Bader charges (4 atoms, 2,916 k-points): 20 s on 4 vCPUs (AMD EPYC)."]}}